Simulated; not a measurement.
{"formula": "Sc3CoP2", "space_group": "Pnma", "property": "magnetic ground state among collinear orders", "method": {"name": "r²SCAN", "program": "dft", "known_error": "On metals of V to Ni other than oxides and halides in our tests, it told rightly whether a magnet has a net moment or is an antiferromagnet in 82 of 96, made strong magnets' net moments 14% too large on average, and gave moments to 13 of 22 that have no magnetic order. Its competing phases and elements may have used any of our builds. Put on one zero, their energies agreed within 0.13 meV per atom in nine of ten, but about one magnetic run in fifty ended in another state."}, "structure": {"cell": {"a": 10.141, "b": 3.797, "c": 10.433}, "sites": [["Sc", "4c", 0.0582, 0.25, 0.1232], ["Sc", "4c", 0.2114, 0.25, 0.8044], ["Sc", "4c", 0.3828, 0.25, 0.0582], ["Co", "4c", 0.1336, 0.25, 0.3577], ["P", "4c", 0.3084, 0.25, 0.4941], ["P", "4c", 0.4772, 0.25, 0.8123]], "relaxed_in": "r²SCAN", "starting_structure": "a calculated one from the Alexandria database"}, "values": {"magnetic_order": "none", "kind_of_order_is_decided_in_this_method": true, "net_moment_μB_per_formula_unit": 0.0}, "ground_state": {"method": "r²SCAN", "program": "dft", "energy_above_hull_meV_per_atom": 0}, "notes_on_the_results": {"notes": ["No lower state came from starting with parallel or opposed spins."]}}